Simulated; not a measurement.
{"formula": "Cs2(O2)F6", "space_group": "P1", "property": "refractive index and optical absorption", "method": {"name": "r²SCAN by independent particles, moved to HSE06's gap, without excitons, local fields, phonons or spin–orbit coupling", "program": "dft", "known_error": "In our tests on 54 crystals with direct gaps over 1.2 eV, it missed the refractive index measured below the gap by 3% on average, while Abbe numbers were about a quarter too high, and absorption near the edge was often only half the measured."}, "notes": ["Local fields, which are strong in a molecule or a molecular ion, would lower the index most along its bonds, and can halve the birefringence.", "The onsets share the error of HSE06's gap. In our tests on 150 semiconductors to which it gave 1 to 4 eV, HSE06 missed the measured gap by 0.3 eV on average, and was up to about 1 eV too narrow in ionic ones.", "Coordinates of k are in the reciprocal axes of the conventional cell.", "The remaining notes are on the crystal's structure and ground state.", "DFT overbinds the F₃⁻ ion. In our test of the free ion, F⁻ and F₂ bind by 1.03 eV in CCSD(T), but by 1.76 in r²SCAN and 1.24 in HSE06. So a crystal that holds it can seem more stable than it is, by about that difference for each ion. In our tests on three salts of Br₃⁻ and I₃⁻, which are measured from the solid halogens, r²SCAN and HSE06 differed by under 0.1 eV, against 0.6 to 0.7 for those of F₃⁻.", "The gap of a halide in r²SCAN is typically 25 to 35% too narrow, by our tests."], "caution": "The crystal's structure or ground state is in some doubt; see the notes after the results.", "structure": {"cell": {"a": 5.598, "b": 6.473, "c": 6.263, "alpha": 62.91, "beta": 88.33, "gamma": 89.88}, "sites": [["Cs", "1a", 0, 0, 0], ["Cs", "1a", 0.4846, 0.2916, 0.391], ["O", "1a", 0.8053, 0.6118, 0.752], ["O", "1a", 0.9475, 0.6812, 0.5953], ["F", "1a", 0.4585, 0.7158, 0.4865], ["F", "1a", 0.4865, 0.929, 0.2105], ["F", "1a", 0.5058, 0.1705, 0.9181], ["F", "1a", 0.9386, 0.4961, 0.0214], ["F", "1a", 0.982, 0.0071, 0.5052], ["F", "1a", 0.9894, 0.4427, 0.5076]], "relaxed_in": "r²SCAN", "starting_structure": "a calculated one from the Alexandria database"}, "values": {"refractive_index_at_long_wavelengths": 1.81, "electronic_permittivity": 3.28, "refractive_index_at_589_nm": 1.99, "refractive_index_at_589_nm_by_polarisation": {"at 3° from a": 1.47, "at 17° from c": 2.05, "at 43° from b": 2.34}, "birefringence_at_long_wavelengths": 0.643, "birefringence_at_589_nm": 0.865, "abbe_number": 4.6, "onset_of_direct_absorption_at_1_per_μm_eV": 2.85, "onset_above_band_gap_eV": 0.01, "onset_of_direct_absorption_at_10_per_μm_eV": 2.96, "direct_absorption_at_589_nm_per_μm": 0, "efficiency_of_an_ideal_solar_cell_0.5_μm_thick_by_direct_absorption_percent": 6.3}, "ground_state": {"method": "r²SCAN", "program": "dft", "energy_above_hull_meV_per_atom": 29, "magnetic_order": "none"}, "notes_on_the_results": {"notes": ["Every transition is moved up by 1.00 eV, which makes the least direct gap 2.85 eV, as in HSE06. That is also its band gap.", "The transition across r²SCAN's least direct gap, at the zone-boundary point k = (0, 0.5, 0), is weak: its Kane energy 2|p|²/m is 0.20 eV, as a mean over polarisations. The first transition at that point whose mean Kane energy is 1 eV or more lies 1.14 eV higher.", "Some polarisation reaches 1 per μm at 2.85 eV, and at 3.40 eV all of them do, a spread of 0.55 eV. The first polarisation lies at 11° from b and the last along a, 85° apart.", "Up to 10 eV, the mean ε₂, smoothed by 0.1 eV, has peaks of 4.3 at 3.2 eV, 5.9 at 4.1 eV, 2.1 at 5.4 eV and 0.23 at 9.1 eV.", "Sunlight (AM1.5G) offers 2.8 mA/cm² above the band gap of 2.85 eV, of which a film 500 nm thick on a mirror, with no reflection at its front, absorbs 2.7. With only the radiative loss of a perfect absorber with that gap, a film's efficiency would be 6.3%.", "The remaining notes are on the crystal's structure and ground state.", "The crystal's relaxation moved far from the starting structure."]}, "run_times": {"this_property": ["HSE06 single point with band energies (10 atoms, 48 k-points, bands at 5 k-points): 17 s on 16 vCPUs (AMD EPYC).", "r²SCAN single point with independent-particle optics (10 atoms, 96 k-points, 48-point k-mesh for the optics, 76 bands, k·p interpolation between the k-points): 55 s on 4 vCPUs (Intel Xeon).", "r²SCAN single point with independent-particle optics (10 atoms, 96 k-points, 1 k-point for the optics, 17 empty bands): 44 s on 4 vCPUs (Intel Xeon).", "Together these used 11 vCPU-minutes."]}}